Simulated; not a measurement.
{"title": "ClF₃ breaking its Cl–F bond, on bare Pd(111)", "sort": "an etchant's dissociation", "process": "chemical etching, by neutral molecules or atoms in a vacuum, with no ions, light or solvent", "equation": "the surface + ClF₃(g) → ClF₂ (on 3 Pd) + F (on 3 Pd)", "notation": "A star marks an atom that is bound to the rest of the solid, a dot a dangling bond, and (g) one molecule or atom in the gas.", "surface": "bare Pd(111).", "molecules": ["ClF₃, chlorine trifluoride"], "series": [{"series": "A molecule breaks one of its bonds on a bare surface (the surface: bare Pd(111))", "what_changes": "the etchant", "here": "ClF₃"}, {"series": "A molecule breaks one of its bonds on a bare surface (the etchant: ClF₃)", "what_changes": "the surface and its site", "here": "bare Pd(111)"}], "method": {"slab": "The slab was cut from the bulk crystal, with 4 atomic layers. The lowest 2 are held at the bulk's places. For this record DFT relaxed all but the 32 held atoms of the slab's 64 (Pd₆₄), in a periodic cell of 11.00 by 11.00 Å at 120° (1.05 nm²) that is 25 Å high.", "dft": "Plane-wave PAW DFT, with a cutoff of 570 eV (around which the plane waves fade out), a 3×3 mesh of k-points shifted from Γ by 0.5 and 0.5 of a step, Gaussian smearing of 0.2 eV and a dipole correction. Each gas is one molecule in a box, at the same cutoff. Structures were converged on r²SCAN+rVV10's own forces, to 0.03 eV/Å unless a doubt says otherwise, by our optimiser, in which a learned potential only chooses the next point. Each energy is then a single point with a search for lower electronic states, magnetic ones included. That search keeps the metal's magnetic order.", "search": "Paths were searched with the potential PET-MAD (PET-MAD-S 1.6, learned from r²SCAN without spin), with D3(BJ) added. From 4 choices of reacting atoms it relaxed 80 poses with the bonds half made, tried to climb from 16 of them to saddles, and drove the bonds from 10 other starts, and found 9 paths, repeats included. The choices were of these sorts: with only F drawn to Pd; with F drawn to Pd and Cl to Pd. One of the lowest paths was then tried in DFT. A lower path, or another reaction altogether, may exist. Any barrier between the gas and the path's start wasn't searched for in DFT. Beside those counts, a second search from 36 new starts, with another learned potential, offered DFT no further path. The lowest product was sought from poses of the whole gas, and then by 617 relaxations in another learned potential, with the fragments set down at random sites or as in like cases' products. DFT relaxed 4 of the forms that those searches gave. The times that are listed leave out those searches' runs on the potentials.", "zero_point_terms": "They are harmonic, from the vibrations of 6 atoms at and around the reacting bonds, with all the others held.", "warnings": "The optimiser's points go through the program's interface for dynamics, which can warn of a trajectory's energy whenever the search jumps to an unrelated structure. A real change of electronic state at a given structure shows against its single point, and is then listed as a doubt."}, "known_errors": ["This sort of step hasn't been checked against measurements. Where 17 saddles from the same search were set against experiments, mostly for small molecules on silicon and metals, r²SCAN+rVV10's energy from the gas was off by 0.38 eV on average (70% of their mean size), and too low in 16. In a related check of 14 measured bonds of H, O, Cl and I atoms to metals, r²SCAN+rVV10 overbound by a mean 12% (28% in the four with a halogen), where RPBE erred by 5%.", "In a random 44 steps with a whole barrier, a harder search from another seed moved that by a mean 0.04 eV (3%), and lowered no highest saddle by over 0.05 eV, but in two it found only a barrier 0.3 or 0.5 eV (5 or 48%) higher. Of eight with a partial or stray path, it lowered one by 1.05 eV (75% of those barriers' mean). Of 11 with no barrier, it gave a saddle in one. ", "Energies are electronic ones, extrapolated to no smearing, with no zero-point, thermal or entropy terms and no spin–orbit coupling. They hold for this slab and coverage, and the slab's size wasn't varied for this case."], "doubts": ["Some of these results are doubtful; see the notes after them."], "reacting_bonds": {"mechanism_searched": "One Cl–F bond parts. The halves were drawn towards open atoms of the surface, but are free to end anywhere, or to part further.", "site_and_mechanism": "with F drawn to Pd and Cl to Pd", "bonds_to_break": ["F67–Cl65"], "pairs_that_the_search_drew_together": ["Pd49–F67", "Pd50–Cl65"]}, "outcome": "No barrier was found along this path. DFT followed it downhill to the reacted state. It starts 0.33 eV below the reactants apart, with the gas's nearest atom 3.2 Å from one of the surface's. The lowest product found with no other bond of the gas parted is ClF₂ (on 4 Pd) + F (on 3 Pd). Off the path, one of the potential's adsorbed complexes fell in DFT to Cl (on 3 Pd) + F (on 2 Pd) + 2 F (each on 3 Pd), for a lower reaction energy, of -7.00 eV in r²SCAN+rVV10, which includes any change in the surface's own bonds.", "values": [{"quantity": "barrier from the path's start to its end", "definition": "No saddle was found, in r²SCAN+rVV10. The other methods didn't test that.", "eV": {"r²SCAN+rVV10": 0.0}}, {"quantity": "reaction energy", "definition": "The energy of the path's end less that of the reactants apart. It's negative where the step releases energy. The product is the minimum in which this path ends, and may not be the lowest.", "eV": {"r²SCAN+rVV10": -4.23, "rev-vdW-DF2": -3.41, "RPBE": -2.29}, "zero_point_term_to_add_eV": {"r²SCAN+rVV10": -0.03}}, {"quantity": "reaction energy to the lowest product found", "definition": "The energy of the same bond's splitting, to the lowest product of a separate search over sites and conformers, which a learned potential proposed and DFT relaxed. No path to that product was calculated. This case's series take this value. In it Cl65 is bonded to F68, F66, Pd55 and Pd50; F67 is bonded to Pd61, Pd49 and Pd64.", "eV": {"r²SCAN+rVV10": -4.29, "rev-vdW-DF2": -3.44, "RPBE": -2.31}}], "notes": ["In rev-vdW-DF2 the atoms' moments differ much from r²SCAN+rVV10's in the surface before the step and the path's end.", "In RPBE the atoms' moments differ much from r²SCAN+rVV10's in the surface before the step and the path's end."], "states": {"about": "All of these are r²SCAN+rVV10's, unless a key names another method. An atom's number is its place in the cell, and a bonded neighbour is any atom within about 1.3 times the sum of the covalent radii, which at a saddle can be a mere contact. Energies count from the surface before the step, with any arriving gas far away. Atoms' moments are Hirshfeld's. Where a molecule has no bound empty level, its LUMO is a state of its box. A d band's centre is taken from 10 eV below the Fermi level to 5 eV above. The dipole is the whole cell's, and is positive where its positive end is on top.", "in_order": [{"state": "the surface before the step", "is": "a minimum", "bonded_neighbours_Å": {"Pd49": "9 Pd at 2.75 to 2.76", "Pd50": "9 Pd at 2.75 to 2.76"}, "bader_charges_e": {"Pd49": -0.04, "Pd50": -0.04}, "moments_muB": {"cell": 25.02, "Pd49": 0.33, "Pd50": 0.33}, "work_function_eV": 5.27, "d_band_centres_from_the_fermi_level_eV": {"Pd49": -1.94, "Pd50": -1.94}, "cell's_moment_by_method_muB": {"r²SCAN+rVV10": 25.0, "rev-vdW-DF2": 0.0, "RPBE": 0.0}, "dipole_e_Å": 0.0}, {"state": "the arriving gas", "is": "a molecule of ClF₃", "lengths_Å": {"F67–Cl65": 1.61}, "bonded_neighbours_Å": {"Cl65": "F67 1.61, F66 1.71, F68 1.71", "F67": "Cl65 1.61"}, "bader_charges_e": {"Cl65": 1.31, "F67": -0.37}, "homo_lumo_gap_eV": {"r²SCAN+rVV10": 3.45}}, {"state": "the path's start", "is": "no minimum, but the point from which DFT's free relaxation began, as the potential's search placed it", "energy_eV": -0.33, "lengths_Å": {"F67–Cl65": 1.72, "Pd49–F67": 3.27, "Pd50–Cl65": 4.13}}, {"state": "the path's end", "is": "a minimum", "energy_eV": -4.23, "lengths_Å": {"F67–Cl65": 3.43, "Pd49–F67": 2.19, "Pd50–Cl65": 2.85}, "bonded_neighbours_Å": {"Pd49": "F67 2.19, 9 Pd at 2.68 to 2.87", "Pd50": "F67 2.32, 9 Pd at 2.69 to 2.86", "Cl65": "F68 1.88, F66 1.89, Pd51 2.45", "F67": "Pd49 2.19, Pd54 2.20, Pd50 2.32"}, "bader_charges_e": {"Pd49": 0.17, "Pd50": 0.17, "Cl65": 0.36, "F67": -0.64, "sum over the atoms from the gas": -1.33}, "moments_muB": {"cell": 26.92, "Pd49": 0.45, "Pd50": 0.45, "Cl65": 0.06, "F67": 0.1}, "work_function_eV": 5.91, "dipole_e_Å": -0.37, "other_bonds_since_the_reactants": "Pd50–F67, Pd51–Cl65, Pd54–F67, Pd55–F68 and Pd62–F66 formed"}]}, "structures": {"about": "Positions in Å of the reacting groups and the atoms that hold them, with the vacuum along +z. The minima and saddles are r²SCAN+rVV10's. The slab is periodic in its plane, so two bonded atoms may be printed a cell apart.", "the path's start": "Pd49 0.00 6.36 12.77; Pd50 -1.37 8.73 12.76; Pd51 -2.75 11.12 12.73; Pd54 1.38 8.74 12.74; Pd55 0.00 11.12 12.73; Pd62 -4.13 8.74 12.74; Cl65 -1.18 8.82 16.88; F66 -2.81 8.50 16.37; F67 -0.66 7.72 15.67; F68 0.48 9.06 17.28", "the path's end": "Pd49 0.00 6.28 12.73; Pd50 -1.42 8.72 12.70; Pd51 -2.78 11.13 12.73; Pd54 1.44 8.76 12.73; Pd55 0.03 11.16 12.74; Pd62 -4.17 8.71 12.75; Cl65 -2.26 10.25 14.95; F66 -3.89 9.29 14.92; F67 0.10 7.87 14.23; F68 -0.60 11.13 14.90"}, "notes_on_the_results": {"doubts": ["r²SCAN+rVV10 makes this slab magnetic, which is probably an artefact of the functional, and an adsorbate that quenches its moments pays for that."]}, "run_times": ["search for the step's paths with the learned potential PET-MAD and D3(BJ) (68 atoms): 419 s on 16 vCPUs (Intel Xeon).", "starts for a second search with the learned potential PET-MAD and D3(BJ) (68 atoms): 179 s on 8 vCPUs (Intel Xeon).", "searches for saddles and their ends with a learned potential, and not DFT (68 atoms): 54 s on one shared H100.", "r²SCAN+rVV10 relaxation, with the learned potential PET-MAD choosing the steps (64 atoms): 605 s on 16 vCPUs (AMD EPYC).", "r²SCAN+rVV10 single point, with a search for lower electronic states (64 atoms): 619 s on 16 vCPUs (Intel Xeon).", "r²SCAN+rVV10 relaxation of a molecule in the DFT code, with the learned potential PET-MAD choosing the steps (4 atoms): 16 s on 8 vCPUs (AMD EPYC).", "r²SCAN+rVV10 single point of a molecule in the DFT code, with a search for lower electronic states (4 atoms): 16 s on 8 vCPUs (AMD EPYC).", "r²SCAN+rVV10 search for saddles and their ends in the DFT code, with the learned potential PET-MAD choosing the steps (68 atoms): 1,028 s on 32 vCPUs (AMD EPYC).", "r²SCAN+rVV10 single point, with a search for lower electronic states, 7 runs (68 atoms): 380 to 818 s each on 32 vCPUs (AMD EPYC, AMD EPYC 9755, Intel Xeon, Intel Xeon 6975P-C).", "r²SCAN+rVV10 relaxation, with the learned potential PET-MAD choosing the steps, 5 runs (68 atoms): 599 to 1,975 s each on 32 vCPUs (AMD EPYC, AMD EPYC 9755, Intel Xeon 6975P-C).", "rev-vdW-DF2 single point, with a search for lower electronic states, 2 runs (68 atoms): 279 to 340 s each on 32 vCPUs (AMD EPYC 9755, Intel Xeon).", "RPBE single point, with a search for lower electronic states, 2 runs (68 atoms): 212 to 297 s each on 32 vCPUs (AMD EPYC 9755, Intel Xeon).", "rev-vdW-DF2 single point of a molecule in the DFT code, with a search for lower electronic states (4 atoms): 15 s on 8 vCPUs (AMD EPYC).", "RPBE single point of a molecule in the DFT code, with a search for lower electronic states (4 atoms): 6 s on 8 vCPUs (AMD EPYC).", "rev-vdW-DF2 single point, with a search for lower electronic states (64 atoms): 246 s on 16 vCPUs (AMD EPYC).", "RPBE single point, with a search for lower electronic states (64 atoms): 292 s on 16 vCPUs (AMD EPYC).", "r²SCAN+rVV10 force constants by finite differences in the DFT code (68 atoms): 1,668 s on 32 vCPUs (Intel Xeon).", "r²SCAN+rVV10 force constants by finite differences in the DFT code (4 atoms): 137 s on 8 vCPUs (Intel Xeon).", "r²SCAN+rVV10 force constants by finite differences in the DFT code (64 atoms): 1,500 s on 16 vCPUs (Intel Xeon)."]}